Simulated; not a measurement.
{"formula": "KYCdCl6", "space_group": "P-31c", "property": "refractive index and optical absorption", "method": {"name": "r²SCAN+rVV10 by independent particles, moved to HSE06's gap, without excitons, local fields, phonons or spin–orbit coupling", "program": "dft", "known_error": "In our tests on 54 crystals with direct gaps over 1.2 eV, it missed the refractive index measured below the gap by 3% on average, while Abbe numbers were about a quarter too high, and absorption near the edge was often only half the measured."}, "notes": ["The onsets rest on HSE06's gap, which is too narrow in such halides, and leave out excitons, which lower a real edge and so take back part of that error. In our tests on five, that gap lay from 1.5 eV under the measured edge of absorption to 0.3 above it.", "The remaining notes are on the crystal's structure and ground state.", "The gap of a halide in r²SCAN+rVV10 is typically 25 to 35% too narrow, by our tests."], "values": {"refractive_index_at_long_wavelengths": 1.69, "electronic_permittivity": 2.86, "refractive_index_at_589_nm": 1.72, "refractive_index_at_589_nm_by_polarisation": {"across c": 1.72, "along c": 1.7}, "birefringence_at_long_wavelengths": 0.019, "birefringence_at_589_nm": 0.021, "abbe_number": 40, "onset_of_direct_absorption_at_1_per_μm_eV": 5.82, "onset_above_band_gap_eV": 0.04, "onset_of_direct_absorption_at_10_per_μm_eV": 6.2, "direct_absorption_at_589_nm_per_μm": 0, "efficiency_of_an_ideal_solar_cell_0.5_μm_thick_by_direct_absorption_percent": 0.0}, "structure": {"cell": {"a": 6.84, "c": 13.135}, "sites": [["K", "2b", 0, 0, 0], ["Y", "2c", "1/3", "2/3", 0.25], ["Cd", "2d", "2/3", "1/3", 0.25], ["Cl", "12i", -0.0011, 0.3687, 0.1354]], "relaxed_in": "r²SCAN+rVV10", "starting_structure": "a calculated one from the Alexandria database"}, "ground_state": {"method": "r²SCAN+rVV10", "program": "dft", "energy_above_hull_meV_per_atom": 24, "magnetic_order": "none"}, "notes_on_the_results": {"notes": ["Every transition is moved up by 0.84 eV, which makes the least direct gap 5.78 eV, as in HSE06. That is also its band gap.", "The transition across r²SCAN+rVV10's least direct gap, at Γ, is weak: its Kane energy 2|p|²/m is 0.59 eV, as a mean over polarisations (0.89 across c and 0.00 along c). That is summed over the 2 transitions within about 0.03 eV of the lowest. The first transition at that point whose mean Kane energy is 1 eV or more lies 0.37 eV higher.", "Some polarisation reaches 1 per μm at 5.81 eV, and at 5.99 eV all of them do, a spread of 0.18 eV. By axis, it is first reached at 5.81 eV across c and 5.99 eV along c.", "Up to 13 eV, the mean ε₂, smoothed by 0.1 eV, has peaks of 2.8 at 7.4 eV, 2.8 at 8.0 eV and 5.4 at 9.3 eV."]}, "run_times": {"this_property": ["HSE06 single point with band energies (18 atoms, 12 k-points, bands at 5 k-points): 26 s on 16 vCPUs (AMD EPYC).", "r²SCAN+rVV10 single point with independent-particle optics (18 atoms, 48 k-points, 186 bands, k·p interpolation between the k-points): 1.9 min on 4 vCPUs (AMD EPYC).", "r²SCAN+rVV10 single point with independent-particle optics (18 atoms, 48 k-points, 1 k-point for the optics, 62 empty bands): 46 s on 4 vCPUs (AMD EPYC).", "Together these used 18 vCPU-minutes."]}}